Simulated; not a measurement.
{"title": "The resistivity that dilute Al adds to TiSi", "method": "Plane-wave PAW DFT in our DFT code, at 570 eV with a Fermi–Dirac smearing of 0.1 eV. In a small cell of 64 sites, r²SCAN relaxed each defect from one or more shaken starts with no symmetry, and the lowest end was searched for lower electronic and magnetic states in each functional but LAK, which is run without spin, and only where r²SCAN finds no moment. A moment that gains under 0.01 eV is dropped. That form, and up to two within 0.2 eV of it, were then relaxed with their symmetry held in a large cell of 192 sites at the crystal's own lattice, which chose between them. The resistivity is that of a lone defect in the infinite metal, to all orders in the large cell's self-consistent potential (on 3×3×3 k-points), and is averaged over its equivalent sites and orientations. One at.% is one defect for each 100 of the crystal's atoms. PBEsol, RPBE and LAK take the same structure, scaled to their own volume of the crystal. It's the cold, dilute limit, with no phonons, clusters or Kondo effect, and with no spin–orbit coupling unless that is named.", "our tests": "In our r²SCAN tests on about ten symmetric defects in six good metals, a denser mesh or a smearing of 0.04 eV changed the resistivity by at most 2%, and a cell of half the size by at most 4% (or 5% for one very weak scatterer). On 28 impurities' places, about twice as many fresh starts of the same kinds found nothing lower by more than about 0.01 eV, but other kinds of start often did. The functionals' spread is no bound on the error. Where H, B, C, N, O, F, P, S, Cl or Ar stands for a host atom, it was also searched from farther off that site. That found a lower form or pair at about one site in five, as their records say. Other guests had that search only in a few roomy hosts. About 600 of the searched sites also had a wider search in VASP, which led to a still lower form or pair at about 4% of them, so some of the rest probably have one too.", "lab check": "This method passed its lab check on elemental metals. The main method differed from the measured residual resistivities of 67 solutes and vacancies, in 12 elemental metals, by 30% on average, where our limit for passing is 35%. The 6 vacancies were off by a factor of 1.6 on average (5 too high), and the 12 solutes in cobalt by a factor of 1.6 on average (11 too low). The worst was a magnetic solute, too low by a factor of 4.9 in r²SCAN, but within a quarter in three other functionals. The main method differed from 6 less certain values, among them Ru's only two, by a factor of 2.3 on average. We found no measurement for Rh, Ir or a compound.", "host": {"formula": "TiSi", "structure": "FeB type", "space group": "Pnma (62)", "a, b and c in r²SCAN, Å": [6.508, 3.631, 4.991]}, "defects": [{"defect": "Al on the Ti site", "the added resistivity in the dilute limit, in µΩ·cm per at.%, as a mean over directions": {"r²SCAN": 49.3, "PBEsol": 47.6, "RPBE": 48.9, "LAK": 49.0}, "the methods' range, as % of their mean": 3, "that resistivity along each axis, in r²SCAN": {"a": 53.1, "b": 48.0, "c": 46.8}, "that resistivity from the small cell, in r²SCAN": {"relaxed": 49.2, "with the host's atoms left on their sites": 43.2}, "the relaxed defect, in r²SCAN": {"nearest atoms' distances from it, Å (and those of their sites in the perfect crystal)": ["1 Si at 2.50 (2.43)", "2 Si at 2.59 (2.58)", "2 Si at 2.64 (2.64)", "1 Si at 2.80 (2.78)", "1 Si at 2.82 (2.80)", "2 Ti at 3.08 (3.09)"], "largest move of a host atom, Å": 0.07, "distance from the site's middle, Å": 0.14, "swelling of the crystal at a fixed number of sites, Å³, from the stress": 0.9, "Bader charge, e": 1.91, "host atoms' median Bader charges, e": {"Ti": 1.26, "Si": -1.26}}, "search": {"starts": 1}, "doubts": ["Some of these results are doubtful; see the notes after them."], "notes_on_the_results": {"doubts": ["Defects add very much in this crystal, as they do in semimetals. The value is only the slope at vanishing concentration, with the pure, cold crystal's Fermi level. A whole at.% would shift and blur the bands, and may add far less, as it may at room temperature."]}}, {"defect": "Al on the Si site", "the added resistivity in the dilute limit, in µΩ·cm per at.%, as a mean over directions": {"r²SCAN": 5.38, "PBEsol": 5.22, "RPBE": 5.34, "LAK": 5.54}, "the methods' range, as % of their mean": 6, "that resistivity along each axis, in r²SCAN": {"a": 5.69, "b": 5.41, "c": 5.05}, "that resistivity from the small cell, in r²SCAN": {"relaxed": 6.14, "with the host's atoms left on their sites": 4.52}, "the relaxed defect, in r²SCAN": {"nearest atoms' distances from it, Å (and those of their sites in the perfect crystal)": ["2 Si at 2.42 (2.42)", "1 Ti at 2.60 (2.51)", "2 Ti at 2.62 (2.56)", "2 Ti at 2.63 (2.57)", "1 Ti at 2.78 (2.76)", "1 Ti at 2.82 (2.79)"], "largest move of a host atom, Å": 0.09, "swelling of the crystal at a fixed number of sites, Å³, from the stress": 4.0, "Bader charge, e": 0.29, "host atoms' median Bader charges, e": {"Ti": 1.26, "Si": -1.26}}, "search": {"starts": 1}, "doubts": ["Some of these results are doubtful; see the notes after them."], "notes_on_the_results": {"doubts": ["Defects add very much in this crystal, as they do in semimetals. The value is only the slope at vanishing concentration, with the pure, cold crystal's Fermi level. A whole at.% would shift and blur the bands, and may add far less, as it may at room temperature."]}}], "where it sits": {"about": "Each place's energy over the lowest one's, in eV, with any host atom that it replaces returned to the crystal. Vibrations are left out, and this doesn't say how much dissolves. The energies depend on the host's chemical potentials, and are given at the two outer bounds, where one of its own point defects costs nothing. A compound that forms a second phase first can stop an eV or more short of either. A functional is left out if those defects lack it, or if in it they would form by themselves. A place that is lowest at both bounds is lowest at any composition, and otherwise these don't settle it.", "at the bound that is rich in Ti": {"on the Ti site": {"r²SCAN": 4.75, "PBEsol": 4.55, "RPBE": 4.45}, "on the Si site": {"r²SCAN": 0.0, "PBEsol": 0.0, "RPBE": 0.0}}, "at the bound that is rich in Si": {"on the Ti site": {"r²SCAN": 0.0, "PBEsol": 0.0, "RPBE": 0.0}, "on the Si site": {"r²SCAN": 2.27, "PBEsol": 2.11, "RPBE": 1.95}}, "halfway between those": {"on the Ti site": {"r²SCAN": 1.24, "PBEsol": 1.22, "RPBE": 1.25}, "on the Si site": {"r²SCAN": 0.0, "PBEsol": 0.0, "RPBE": 0.0}}}, "series": ["The resistivity of Al in place of an atom in conductors for wiring (those whose own defects typically add over 60 µΩ·cm per at.%)", "The resistivity of foreign atoms on the Ti site of TiSi", "The resistivity of foreign atoms on the Si site of TiSi"], "structures, in r²SCAN": {"crystal": {"primitive vectors, Å": [[0.0, 3.6313, 0.0], [0.0, 0.0, 4.9906], [6.5078, 0.0, 0.0]], "atoms, Å": ["Ti 4.3989 0.9078 1.8552", "Ti 2.1089 2.7234 3.1354", "Ti 5.3628 2.7234 4.3505", "Ti 1.145 0.9078 0.6401", "Si 3.5399 0.9078 4.2686", "Si 2.9679 2.7234 0.722", "Si 6.2218 2.7234 1.7733", "Si 0.286 0.9078 3.2173"], "supercell, in primitive vectors": [[-3, 2, 0], [3, 2, 0], [0, -2, -2]]}, "Al on the Ti site": {"place in the crystal, Å": [4.399, 0.908, 1.855], "nearest atoms, from there": ["Al -0.084 0 0.114", "Si 1.829 1.815 -0.074", "Si 1.829 -1.815 -0.074", "Si -1.434 1.823 -1.139", "Si -1.434 -1.823 -1.139", "Si -0.885 0 2.48", "Si -0.87 0 -2.596", "Si 2.42 0 1.377", "Ti -2.288 1.803 1.277", "Ti -2.288 -1.803 1.277", "Ti 0.959 1.805 2.482", "Ti 0.959 -1.805 2.482", "Ti 0.955 -1.814 -2.486", "Ti 0.955 1.814 -2.486", "Ti -3.267 0 -1.217", "Ti 3.273 0 -1.218", "Ti 0.006 3.638 -0.006", "Ti 0.006 -3.638 -0.006", "Si -4.117 0 1.359", "Si 2.398 0 -3.62", "Si -0.858 3.63 2.406", "Si -0.858 -3.63 2.406", "Si -1.437 -1.829 3.871", "Si -1.437 1.829 3.871", "Si -0.862 -3.639 -2.58", "Si -0.862 3.639 -2.58"]}, "Al on the Si site": {"place in the crystal, Å": [3.54, 0.908, 4.269], "nearest atoms, from there": ["Al 0.016 0 -0.047", "Si -0.565 -1.817 1.441", "Si -0.565 1.817 1.441", "Ti -1.45 1.866 -1.152", "Ti -1.45 -1.866 -1.152", "Ti 1.858 1.869 0.091", "Ti 1.858 -1.869 0.091", "Ti 0.894 0 -2.494", "Ti 0.862 0 2.606", "Ti -2.412 0 1.382", "Si -3.216 0 -1.041", "Si 3.221 0 -1.044", "Si 0 3.638 0.003", "Si 0 -3.638 0.003", "Si -0.571 1.817 -3.556", "Si -0.571 -1.817 -3.556", "Si 2.682 -1.818 2.504", "Si 2.682 1.818 2.504", "Si 2.693 1.825 -2.496", "Si 2.693 -1.825 -2.496", "Ti 4.107 0 1.364", "Ti -2.391 0 -3.632", "Ti 0.862 3.633 -2.413", "Ti 0.862 -3.633 -2.413", "Ti -1.434 -1.819 3.862", "Ti -1.434 1.819 3.862"]}}, "run_times": ["r²SCAN relaxation of the perfect crystal in our DFT code (8 atoms): 20 s on 8 vCPUs (AMD EPYC).", "r²SCAN relaxations from several starts, without symmetry, in our DFT code, 2 runs (64 atoms): 615 to 853 s each on 16 vCPUs (Intel Xeon).", "r²SCAN search for lower electronic states in our DFT code, 2 runs (64 atoms): 866 to 1,249 s each on 16 vCPUs (Intel Xeon 6975P-C, Intel Xeon Platinum 8259CL).", "PBEsol stresses of the perfect crystal, for its volume, in our DFT code (8 atoms): 35 s on 8 vCPUs (AMD EPYC).", "PBEsol search for lower electronic states in our DFT code, 2 runs (64 atoms): 141 to 294 s each on 16 vCPUs (AMD EPYC 9R45, Intel Xeon 6975P-C).", "RPBE stresses of the perfect crystal, for its volume, in our DFT code (8 atoms): 35 s on 8 vCPUs (AMD EPYC).", "RPBE search for lower electronic states in our DFT code, 2 runs (64 atoms): 255 to 271 s each on 16 vCPUs (Intel Xeon 6975P-C).", "r²SCAN relaxation in our DFT code, 2 runs (192 atoms): 665 to 855 s each on 16 vCPUs (AMD EPYC 9755).", "r²SCAN residual resistivity in our DFT code, 6 runs (64 to 192 atoms): 205 to 533 s each on 16 vCPUs (AMD EPYC, Intel Xeon, Intel Xeon 6975P-C, Intel Xeon Platinum 8488C).", "PBEsol residual resistivity in our DFT code, 2 runs (192 atoms): 443 to 607 s each on 16 vCPUs (AMD EPYC, AMD EPYC 9755).", "RPBE residual resistivity in our DFT code, 2 runs (192 atoms): 689 to 856 s each on 16 vCPUs (Intel Xeon 6975P-C).", "LAK stresses of the perfect crystal, for its volume, in our DFT code (8 atoms): 43 s on 8 vCPUs (AMD EPYC).", "LAK residual resistivity in our DFT code, 2 runs (192 atoms): 375 to 712 s each on 16 vCPUs (AMD EPYC, Intel Xeon).", "r²SCAN single point on the perfect supercell in our DFT code, 2 runs (64 to 192 atoms): 17 to 35 s each on 16 vCPUs (AMD EPYC).", "PBEsol single point on the perfect supercell in our DFT code (192 atoms): 50 s on 16 vCPUs (AMD EPYC).", "RPBE single point on the perfect supercell in our DFT code (192 atoms): 30 s on 16 vCPUs (AMD EPYC).", "r²SCAN stresses of the perfect crystal, for its volume, in our DFT code (8 atoms): 40 s on 8 vCPUs (AMD EPYC)."]}